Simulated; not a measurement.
{"material": "amorphous SiO₂/largely crystalline HfO₂ with an oxide layer of 75% U and 25% Be", "family": "dipole layers between amorphous silica and largely crystalline hafnia", "design": {"dopant": "Be", "codopant": "U", "share": 75}, "added_cations_1e14_per_cm2": {"Be": 1.81, "U": 5.44}, "method": "Learned potentials made this structure. NEP89 quenched the two films, and PET-MAD relaxed them, and then, with every mass set to 25 u, melted the middle of the stack at 5000 K, held it at 3200 K for 4.5 ps, cooled it to 1400 K in 9 ps and then to 100 K, and relaxed it. r²SCAN at 500 eV (PAW, Γ point, dipole correction) then relaxed it for up to 12 steps, towards 0.12 eV/Å. Atoms tagged 0 stayed where the potentials put them, and those tagged 2 moved as one body. The undoped stacks' and crystalline oxides' values were calculated beforehand in the DFT code, with the same PAW files. A threshold shift is the vacuum step of a blank, which is the same stack with a layer of HfO₂, less this stack's.", "check_against_measurements": "This method missed its check: for six elements, differences between mean shifts were 0.32 V off, where 0.25 was allowed and predicting no change gives 0.44. That supports a large change's direction, and not its size. The other quantities are unchecked. No measured shift was compared for Be. No measured shift was compared for U.", "limits": "There is no silicon channel, gate metal or fixed charge, and the layer was put at the interface by hand. The potentials have no explicit long-range electrostatics. PET-MAD's energies favour large dipoles more than r²SCAN's do, so it probably exaggerates differences between layers. The slab's free faces can set its gap. The melt's height is fixed by an assumed volume for each oxide, which the added thickness mostly repeats.", "note": "This is one small glass. Its step scatters from glass to glass by 0.6 to 1.2 V, depending on the layer, so only the mean of many is a prediction. A state's shares are as the DFT code divides it among the atoms, and another division would give other shares.", "zero_of_the_shifts": "The blank only adds HfO₂ to HfO₂, which should shift nothing, yet its vacuum step lies 0.26 ± 0.05 V from that of the stack with no layer, for an unknown cause. So the zero of these shifts is unsure by about that much, and those from the blank were mostly more negative than the measured ones. This layer's mean shift is negative from the blank and positive from the stack with no layer, so the calculation doesn't show which way it moves a threshold.", "threshold_shift_of_all_cells_V": {"mean": -0.044, "standard_error": 0.062, "cells": 123, "mean_from_the_stack_with_no_layer": 0.228}, "r2SCAN": {"vacuum_step_hafnia_less_silica_eV": -0.974, "slab_gap_eV": 0.868, "highest_filled_state_shares": {"Si": 0.0, "O": 0.95, "Hf": 0.05, "Be": 0.0, "U": 0.0}, "lowest_empty_state_shares": {"Si": 0.0, "O": 0.09, "Hf": 0.0, "Be": 0.0, "U": 0.91}, "threshold_shift_V": -1.048, "largest_force_left_eV_per_angstrom": 0.1, "dopants": {"Be": {"effective_coordination_number": 3.35, "oxygen_bond_angstrom": 1.575, "share_of_its_oxygens_on_Si": 0.43, "share_of_its_oxygens_on_Hf": 0.29}, "U": {"effective_coordination_number": 4.18, "oxygen_bond_angstrom": 1.99, "share_of_its_oxygens_on_Si": 0.33, "share_of_its_oxygens_on_Hf": 0.41}}, "Si_O_Si_bridges": 41, "oxygens_on_one_Si": 14, "O_O_bonds": 0}, "structure_from_the_learned_potentials": {"cell_angstrom": [10.5, 10.5, 30.0], "elements": "Si O O Si O O Si O O O O O O O O O O O Si Si O Si O O O O Si Si O O Si O O Si Si O Si O Si Si O O O O Si Si O O O O O O O Si Si O O O Si Si Si O O Si O O O Si O O O Si O Hf Hf O Hf O O O Hf O O Hf O O O O O O Hf Hf Hf O O O O Hf O Hf Hf O O Hf Hf O O Hf O Hf Hf O Hf O Hf O Hf O O O O O Hf O O Hf O O O Hf O O O O O O O O O O O Hf O Hf O O O Be O O O U O O O O O O U O Be O U U O O U O O O O U", "tags": "1101100101110010011011110110010001000101000001111001001000110110100010101112221221122122211212112222111212211222211211112211221211212112212211121111111111111111111111111111", "positions_angstrom": [[6.727, 6.998, 17.0], [3.327, 6.63, 10.004], [6.627, 9.704, 5.562], [5.345, 10.116, 11.079], [9.074, 6.227, 11.841], [6.718, 4.893, 7.756], [4.509, 2.993, 8.469], [5.883, 2.926, 9.315], [7.6, 8.615, 7.854], [2.674, 9.406, 12.628], [7.186, 7.386, 10.267], [6.608, 9.941, 10.088], [5.556, 5.339, 5.419], [1.045, 4.351, 6.08], [4.071, 9.918, 10.084], [8.348, 3.036, 8.419], [1.243, 9.675, 5.693], [7.452, 4.846, 10.264], [10.431, 5.942, 10.927], [0.204, 8.68, 6.469], [4.536, 4.831, 18.507], [6.359, 2.071, 12.586], [9.991, 10.37, 18.161], [10.39, 7.036, 9.742], [4.457, 6.346, 7.538], [5.307, 1.073, 11.789], [2.883, 6.174, 11.5], [7.862, 9.688, 6.639], [9.864, 2.401, 6.382], [10.469, 4.44, 10.407], [4.021, 10.445, 8.579], [7.293, 3.114, 5.971], [2.915, 6.08, 5.446], [0.495, 2.933, 10.015], [3.371, 5.82, 8.601], [4.822, 3.277, 6.89], [7.117, 3.914, 9.0], [7.545, 2.476, 11.619], [1.555, 5.878, 6.335], [7.496, 6.119, 11.263], [3.652, 4.265, 9.018], [3.831, 10.454, 5.458], [1.917, 5.953, 7.916], [3.85, 1.557, 8.668], [6.113, 4.17, 6.417], [1.085, 9.466, 12.383], [9.016, 9.265, 9.945], [1.293, 6.237, 11.759], [4.239, 8.638, 14.622], [1.891, 1.73, 6.311], [5.171, 9.845, 7.597], [0.283, 8.222, 13.118], [8.015, 0.734, 7.127], [0.844, 2.901, 6.816], [3.955, 8.542, 13.07], [9.223, 9.119, 5.961], [2.683, 10.059, 7.743], [0.941, 3.118, 8.429], [10.466, 8.655, 9.629], [7.559, 8.759, 9.5], [2.395, 0.167, 6.256], [1.786, 2.561, 10.979], [6.569, 6.056, 12.572], [8.362, 2.306, 6.948], [0.921, 9.313, 10.762], [4.749, 7.971, 5.539], [0.517, 7.113, 6.078], [4.431, 6.442, 5.924], [7.88, 0.898, 16.424], [0.293, 8.938, 8.076], [9.888, 1.841, 10.329], [5.069, 9.499, 5.998], [0.206, 2.403, 18.605], [4.087, 0.685, 18.656], [1.367, 6.902, 17.526], [3.691, 9.057, 22.762], [4.808, 7.308, 23.051], [6.173, 0.306, 24.523], [4.94, 0.444, 16.667], [3.689, 5.562, 22.762], [4.806, 0.307, 23.048], [8.822, 3.804, 16.826], [7.267, 4.265, 19.771], [7.472, 9.051, 24.151], [3.691, 2.06, 22.76], [8.154, 6.556, 16.28], [8.941, 5.554, 22.763], [6.217, 2.052, 22.565], [8.616, 0.301, 24.573], [5.612, 6.181, 16.088], [8.987, 3.667, 18.874], [2.223, 9.056, 24.155], [0.656, 5.561, 20.425], [3.367, 3.809, 24.575], [5.13, 7.268, 20.887], [5.047, 3.759, 20.964], [8.616, 3.8, 24.572], [4.806, 3.81, 23.048], [8.621, 7.303, 24.579], [7.468, 2.051, 24.149], [2.772, 4.117, 18.328], [5.344, 3.302, 12.95], [10.127, 3.754, 20.893], [2.22, 2.058, 24.15], [0.316, 3.635, 15.458], [0.924, 3.808, 24.524], [8.943, 9.051, 22.762], [5.99, 8.984, 20.297], [10.03, 5.407, 18.828], [10.06, 7.303, 23.054], [10.056, 3.803, 23.049], [0.972, 9.046, 22.571], [7.471, 5.552, 24.151], [1.465, 4.722, 16.803], [9.841, 9.084, 19.973], [3.372, 7.31, 24.581], [0.924, 2.046, 20.527], [0.357, 7.672, 15.896], [5.241, 0.426, 20.705], [7.872, 9.041, 19.865], [6.219, 9.049, 22.567], [6.179, 7.303, 24.525], [4.406, 8.861, 16.563], [0.574, 0.3, 13.147], [6.174, 3.806, 24.523], [2.22, 5.558, 24.154], [2.22, 0.746, 19.631], [0.967, 2.051, 22.567], [3.718, 4.893, 14.291], [6.436, 2.318, 20.406], [6.218, 5.553, 22.566], [0.668, 8.267, 18.725], [0.969, 5.552, 22.569], [10.276, 0.314, 20.928], [2.768, 2.161, 17.602], [3.367, 0.309, 24.573], [8.94, 2.05, 22.759], [1.441, 3.639, 13.893], [0.929, 7.302, 24.53], [0.925, 0.308, 24.524], [10.183, 7.282, 20.961], [5.668, 5.476, 19.958], [5.568, 2.043, 18.584], [10.057, 0.302, 23.049], [8.647, 0.383, 12.323], [9.399, 2.726, 14.029], [6.376, 8.525, 16.689], [8.716, 1.583, 11.22], [0.247, 1.576, 15.8], [6.62, 6.695, 18.579], [3.675, 7.008, 12.611], [6.393, 1.919, 16.304], [7.296, 4.506, 14.815], [3.182, 1.529, 13.802], [2.142, 5.957, 19.19], [5.141, 3.203, 15.924], [3.128, 7.428, 17.026], [2.651, 10.077, 17.206], [1.094, 0.739, 17.603], [3.297, 4.609, 11.685], [8.418, 5.006, 15.877], [8.187, 1.947, 19.657], [5.531, 5.029, 14.339], [9.514, 7.367, 14.526], [4.746, 9.294, 18.738], [9.797, 5.362, 14.828], [2.977, 2.915, 12.686], [5.266, 9.016, 12.236], [2.13, 3.624, 20.159], [6.847, 1.497, 14.069], [8.823, 9.206, 14.611], [9.24, 0.835, 14.099]]}, "structure_after_r2SCAN": {"cell_angstrom": [10.5, 10.5, 30.0], "elements": "Si O O Si O O Si O O O O O O O O O O O Si Si O Si O O O O Si Si O O Si O O Si Si O Si O Si Si O O O O Si Si O O O O O O O Si Si O O O Si Si Si O O Si O O O Si O O O Si O Hf Hf O Hf O O O Hf O O Hf O O O O O O Hf Hf Hf O O O O Hf O Hf Hf O O Hf Hf O O Hf O Hf Hf O Hf O Hf O Hf O O O O O Hf O O Hf O O O Hf O O O O O O O O O O O Hf O Hf O O O Be O O O U O O O O O O U O Be O U U O O U O O O O U", "tags": "1101100101110010011011110110010001000101000001111001001000110110100010101112221221122122211212112222111212211222211211112211221211212112212211121111111111111111111111111111", "positions_angstrom": [[7.105, 6.839, 16.796], [3.376, 6.609, 10.019], [6.627, 9.704, 5.562], [5.44, 10.003, 11.005], [9.21, 6.194, 11.794], [6.718, 4.893, 7.756], [4.509, 2.993, 8.469], [5.872, 2.946, 9.332], [7.6, 8.615, 7.854], [2.892, 9.27, 12.525], [7.254, 7.324, 10.255], [6.718, 9.914, 10.038], [5.556, 5.339, 5.419], [1.045, 4.351, 6.08], [4.126, 9.889, 10.064], [8.348, 3.036, 8.419], [1.243, 9.675, 5.693], [7.503, 4.794, 10.287], [10.563, 5.822, 10.89], [0.204, 8.68, 6.469], [5.057, 4.646, 18.279], [6.537, 1.894, 12.492], [10.569, 10.207, 17.816], [10.566, 6.938, 9.726], [4.457, 6.346, 7.538], [5.39, 0.907, 11.819], [3.024, 6.012, 11.493], [7.862, 9.688, 6.639], [9.864, 2.401, 6.382], [10.454, 4.31, 10.429], [4.021, 10.445, 8.579], [7.293, 3.114, 5.971], [2.915, 6.08, 5.446], [0.566, 2.848, 9.995], [3.371, 5.82, 8.601], [4.822, 3.277, 6.89], [7.117, 3.914, 9.0], [7.649, 2.244, 11.434], [1.555, 5.878, 6.335], [7.613, 6.08, 11.248], [3.652, 4.265, 9.018], [3.831, 10.454, 5.458], [1.917, 5.953, 7.916], [3.85, 1.557, 8.668], [6.113, 4.17, 6.417], [1.313, 9.353, 12.26], [9.107, 9.11, 9.997], [1.431, 5.987, 11.741], [4.573, 8.6, 14.455], [1.891, 1.73, 6.311], [5.171, 9.845, 7.597], [0.505, 8.081, 12.93], [8.015, 0.734, 7.127], [0.844, 2.901, 6.816], [4.16, 8.381, 12.957], [9.223, 9.119, 5.961], [2.683, 10.059, 7.743], [0.941, 3.118, 8.429], [10.566, 8.561, 9.612], [7.64, 8.699, 9.49], [2.395, 0.167, 6.256], [1.914, 2.53, 10.896], [6.789, 6.006, 12.63], [8.362, 2.306, 6.948], [1.097, 9.244, 10.654], [4.749, 7.971, 5.539], [0.517, 7.113, 6.078], [4.431, 6.442, 5.924], [8.28, 0.851, 16.212], [0.293, 8.938, 8.076], [10.039, 1.675, 10.252], [5.069, 9.499, 5.998], [0.708, 2.236, 18.33], [4.597, 0.45, 18.452], [1.682, 6.621, 17.22], [4.22, 8.872, 22.469], [5.338, 7.124, 22.758], [6.702, 0.121, 24.23], [5.459, 0.261, 16.479], [4.219, 5.377, 22.469], [5.335, 0.122, 22.755], [9.297, 3.666, 16.58], [7.788, 4.098, 19.529], [8.001, 8.866, 23.858], [4.22, 1.875, 22.467], [8.477, 6.328, 16.03], [9.47, 5.37, 22.47], [6.747, 1.867, 22.272], [9.145, 0.116, 24.28], [5.906, 6.041, 15.956], [9.502, 3.5, 18.647], [2.752, 8.871, 23.862], [1.204, 5.366, 20.14], [3.896, 3.624, 24.282], [5.628, 7.085, 20.624], [5.55, 3.554, 20.682], [9.145, 3.615, 24.279], [5.335, 3.625, 22.755], [9.15, 7.118, 24.286], [7.998, 1.866, 23.856], [3.296, 3.96, 18.034], [5.569, 3.165, 12.867], [10.638, 3.57, 20.583], [2.75, 1.873, 23.858], [0.601, 3.488, 15.265], [1.454, 3.623, 24.231], [9.472, 8.866, 22.469], [6.523, 8.766, 20.03], [10.575, 5.252, 18.525], [10.589, 7.118, 22.761], [10.585, 3.618, 22.756], [1.501, 8.861, 22.278], [8.0, 5.367, 23.858], [1.872, 4.474, 16.506], [10.359, 8.879, 19.713], [3.902, 7.125, 24.288], [1.448, 1.865, 20.26], [0.661, 7.33, 15.524], [5.783, 0.233, 20.394], [8.405, 8.834, 19.586], [6.748, 8.864, 22.274], [6.708, 7.118, 24.232], [4.775, 8.611, 16.391], [0.822, 0.171, 13.044], [6.704, 3.621, 24.23], [2.75, 5.373, 23.861], [2.736, 0.577, 19.368], [1.497, 1.866, 22.274], [3.914, 4.658, 14.248], [6.95, 2.135, 20.134], [6.748, 5.368, 22.273], [1.032, 8.033, 18.357], [1.498, 5.367, 22.276], [10.796, 0.148, 20.619], [3.239, 1.956, 17.302], [3.896, 0.124, 24.28], [9.469, 1.866, 22.466], [1.622, 3.533, 13.592], [1.458, 7.118, 24.237], [1.454, 0.123, 24.231], [10.723, 7.09, 20.667], [6.18, 5.288, 19.76], [6.012, 1.902, 18.331], [10.586, 0.117, 22.756], [8.881, 0.248, 12.27], [9.62, 2.506, 13.823], [6.787, 8.352, 16.432], [8.868, 1.401, 11.127], [0.609, 1.459, 15.542], [7.078, 6.558, 18.374], [3.781, 6.837, 12.644], [6.736, 1.845, 16.132], [7.489, 4.178, 14.789], [3.36, 1.502, 13.826], [2.641, 5.773, 18.842], [5.338, 3.009, 15.771], [3.423, 7.206, 16.669], [3.178, 9.875, 17.018], [1.625, 0.624, 17.31], [3.59, 4.501, 11.619], [8.728, 4.791, 15.622], [8.669, 1.763, 19.309], [5.735, 4.836, 14.256], [9.724, 7.152, 14.253], [5.215, 9.051, 18.512], [9.996, 5.151, 14.501], [3.185, 2.76, 12.564], [5.423, 8.778, 12.026], [2.645, 3.46, 19.846], [7.089, 1.327, 13.947], [9.132, 9.01, 14.498], [9.496, 0.642, 14.05]]}, "run_times": ["melt and quench of 2 cells with the learned potential PET-MAD, 64 runs (172 atoms): 2,895 to 4,950 s each on 4 vCPUs (AMD EPYC, Intel Xeon).", "r²SCAN relaxation, 128 runs (172 atoms): 465 to 4,455 s each on 16 vCPUs (AMD EPYC, Intel Xeon).", "HSE06 single point, 4 runs (172 atoms): 569 to 924 s each on 16 vCPUs (AMD EPYC)."]}